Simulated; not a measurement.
{"formula": "Y2Ir3Al9", "space_group": "Cmcm", "property": "Mössbauer parameters", "of": {"nucleus": "193Ir"}, "method": {"name": "r²SCAN", "program": "dft", "known_error": "These runs use's own PAW data, which differ from the ground state's."}, "notes": ["Spin–orbit coupling is left out, which can move the gradients at and beside Ir. In our tests it moved some heavy elements' by next to nothing, and Bi's in Bi₂Se₃ by over half."], "caution": "Some of these results are doubtful; see the notes after them.", "structure": {"cell": {"a": 12.979, "b": 7.57, "c": 9.437}, "sites": [["Y", "8g", 0.1616, 0.167, 0.25], ["Ir", "4a", 0, 0, 0], ["Ir", "8e", 0.328, 0, 0], ["Al", "4c", 0, 0.8699, 0.25], ["Al", "8f", 0, 0.3336, 0.0487], ["Al", "8g", 0.1043, 0.5562, 0.25], ["Al", "16h", 0.1669, 0.1684, 0.5736]], "relaxed_in": "r²SCAN", "starting_structure": "a calculated one from the Materials Project"}, "values": {"sites": {"Ir1": {"isomer_shift_mm_per_s": 0.38, "quadrupole_splitting_mm_per_s": -0.75, "Vzz_1e21_V_per_m2": -4.74, "asymmetry": 0.44, "Vzz_axis": "along b"}, "Ir2": {"isomer_shift_mm_per_s": 0.43, "quadrupole_splitting_mm_per_s": null}}, "mean_isomer_shift_mm_per_s": 0.41}, "ground_state": {"method": "r²SCAN", "program": "dft", "energy_above_hull_meV_per_atom": 0, "magnetic_order": "none"}, "notes_on_the_results": {"notes": ["The parameters are for atoms at rest. Velocities are for the γ ray of 73 keV. The splitting has the sign of eQVzz, for the ground level's tabulated quadrupole moment Q of +751 mb (Stone, IAEA, INDC(NDS)-0833, 2021). A site's number counts its element's sites in the structure's order.", "At Ir1, a coarser mesh of k-points changes the quadrupole splitting by 0.10 mm/s.", "At Ir2 the quadrupole splitting comes out as 0.42 mm/s in size. That isn't given as a value, since a coarser mesh of k-points changes it by 0.10 mm/s.", "By Löwdin's projections in the DFT code, Ir1's d orbitals hold 8.17 electrons, and dxy + dx²−y² − (dxz + dyz)/2 − dz² is −0.01, with z along the axis of Vzz. These counts move charge from anions to cations, so they compare only between sites with like neighbours, and to about 0.03 electron. A positive imbalance makes Vzz more positive, but uneven p orbitals, which aren't counted, often outweigh it.", "The isomer shift is against Ir metal, from the density at the nucleus by a straight line that is fitted to the measured shifts of 7 sites. So few sites make the known error itself unsure, and five of them are complex ions, which we calculated in salts of our own choice."]}, "run_times": {"this_property": ["r²SCAN single point with electric field gradients (28 atoms, 240 k-points): 33 s on 4 vCPUs (Intel Xeon).", "r²SCAN single point with electric field gradients on a coarser k-mesh as a check (28 atoms, 144 k-points): 38 s on 4 vCPUs (Intel Xeon).", "r²SCAN single point (28 atoms, 192 k-points): 26 s on 16 vCPUs (AMD EPYC).", "Together these used 12 vCPU-minutes."]}}